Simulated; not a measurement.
{"formula": "Ba2NiCu3Si2", "space_group": "P3m1", "property": "plasma frequency and Fermi velocity", "method": {"name": "r²SCAN", "program": "The DFT code and BoltzTraP2 26.3.1", "known_error": "In our tests on 28 metals, its plasma frequencies missed the measured ones by 13% in the median and were mostly too high, most of all in the magnets Fe and FeSn, at 1.7 and 2.6 times the measured."}, "notes": ["BoltzTraP2 interpolated the bands from 152 irreducible k-points. The sums over the Fermi surface are at 300 K, without spin–orbit coupling. The plasma frequency is Drude's, unscreened. All electrons are taken to have one mean free path λ, which isn't calculated. Correlations that make electrons heavier are left out."], "values": {"plasma_frequency_eV": 3.92, "rms_fermi_velocity_1e5_m_per_s": 5.56, "resistivity_times_mean_free_path_1e-16_ohm_m2": 19.4, "lowest_plasma_frequency_eV": 2.24, "highest_plasma_frequency_eV": 4.53, "resistivity_times_mean_free_path_along_best_axis_1e-16_ohm_m2": 15.2, "resistivity_times_mean_free_path_along_worst_axis_1e-16_ohm_m2": 43.6}, "structure": {"cell": {"a": 4.129, "c": 11.289}, "sites": [["Ba", "1a", 0, 0, 0], ["Ba", "1b", "1/3", "2/3", 0.4917], ["Ni", "1a", 0, 0, 0.2726], ["Cu", "1a", 0, 0, 0.7186], ["Cu", "1b", "1/3", "2/3", 0.2159], ["Cu", "1b", "1/3", "2/3", 0.7751], ["Si", "1c", "2/3", "1/3", 0.2542], ["Si", "1c", "2/3", "1/3", 0.7474]], "relaxed_in": "r²SCAN", "starting_structure": "a calculated one from the Open Quantum Materials Database"}, "ground_state": {"method": "r²SCAN", "program": "dft", "energy_above_hull_meV_per_atom": 17, "magnetic_order": "none"}, "notes_on_the_results": {"notes": ["The plasma frequency is 4.53 eV in the ab plane and 2.24 along c, with a root mean square of 3.92. On their own k-mesh, these sums have 0.40 states per eV and atom at the Fermi level.", "The resistivity times λ is 15.2 × 10⁻¹⁶ Ω m² in the ab plane and 43.6 along c, with a harmonic mean of 19.4."]}, "run_times": {"this_property": ["r²SCAN single point with band energies (8 atoms, 400 k-points, bands at 58 k-points): 26 s on 4 vCPUs (AMD EPYC).", "r²SCAN single point with band energies, 2 runs (8 atoms, 400 k-points): 18 s (bands at 152 k-points) and 22 s (bands at 320 k-points) on 16 vCPUs (AMD EPYC).", "BoltzTraP2, band interpolation and Boltzmann transport, 2 runs (8 atoms, 6 bands): 8 s (58 irreducible k-points) and 10 s (152 irreducible k-points) on 4 vCPUs (AMD EPYC).", "Together these used 14 vCPU-minutes."]}}